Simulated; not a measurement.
{"material": "amorphous SiO₂/largely crystalline HfO₂ with an oxide layer of 50% Ca and 50% Y", "family": "dipole layers between amorphous silica and largely crystalline hafnia", "design": {"dopant": "Ca", "codopant": "Y", "share": 50}, "added_cations_1e14_per_cm2": {"Ca": 3.63, "Y": 3.63}, "method": "Learned potentials made this structure. NEP89 quenched the two films, and PET-MAD relaxed them, and then, with every mass set to 25 u, melted the middle of the stack at 5000 K, held it at 3200 K for 4.5 ps, cooled it to 1400 K in 9 ps and then to 100 K, and relaxed it. r²SCAN at 500 eV (PAW, Γ point, dipole correction) then relaxed it for up to 12 steps, towards 0.12 eV/Å. Atoms tagged 0 stayed where the potentials put them, and those tagged 2 moved as one body. The undoped stacks' and crystalline oxides' values were calculated beforehand in the DFT code, with the same PAW files. A threshold shift is the vacuum step of a blank, which is the same stack with a layer of HfO₂, less this stack's.", "check_against_measurements": "This method missed its check: for six elements, differences between mean shifts were 0.32 V off, where 0.25 was allowed and predicting no change gives 0.44. That supports a large change's direction, and not its size. The other quantities are unchecked. No measured shift was compared for Ca. Measured with Y alone, in other stacks: −0.14 V for 0.1 nm of its oxide, and −0.22 V for 0.7 nm (Zheng et al., IEEE Transactions on Electron Devices, 2022).", "limits": "There is no silicon channel, gate metal or fixed charge, and the layer was put at the interface by hand. The potentials have no explicit long-range electrostatics. PET-MAD's energies favour large dipoles more than r²SCAN's do, so it probably exaggerates differences between layers. The slab's free faces can set its gap. The melt's height is fixed by an assumed volume for each oxide, which the added thickness mostly repeats.", "note": "This is one small glass. Its step scatters from glass to glass by 0.6 to 1.2 V, depending on the layer, so only the mean of many is a prediction. A state's shares are as the DFT code divides it among the atoms, and another division would give other shares.", "zero_of_the_shifts": "The blank only adds HfO₂ to HfO₂, which should shift nothing, yet its vacuum step lies 0.26 ± 0.05 V from that of the stack with no layer, for an unknown cause. So the zero of these shifts is unsure by about that much, and those from the blank were mostly more negative than the measured ones.", "threshold_shift_of_all_cells_V": {"mean": -0.735, "standard_error": 0.08, "cells": 128, "mean_from_the_stack_with_no_layer": -0.47}, "r2SCAN": {"vacuum_step_hafnia_less_silica_eV": -1.189, "slab_gap_eV": 4.451, "highest_filled_state_shares": {"O": 0.95, "Si": 0.0, "Hf": 0.02, "Ca": 0.01, "Y": 0.01}, "lowest_empty_state_shares": {"O": 0.41, "Si": 0.0, "Hf": 0.59, "Ca": 0.0, "Y": 0.0}, "threshold_shift_V": -0.234, "largest_force_left_eV_per_angstrom": 0.119, "dopants": {"Ca": {"effective_coordination_number": 5.47, "oxygen_bond_angstrom": 2.319, "share_of_its_oxygens_on_Si": 0.55, "share_of_its_oxygens_on_Hf": 0.6}, "Y": {"effective_coordination_number": 4.95, "oxygen_bond_angstrom": 2.249, "share_of_its_oxygens_on_Si": 0.68, "share_of_its_oxygens_on_Hf": 0.53}}, "Si_O_Si_bridges": 39, "oxygens_on_one_Si": 18, "O_O_bonds": 0}, "structure_from_the_learned_potentials": {"cell_angstrom": [10.5, 10.5, 29.0], "elements": "O O Si O O O O O O Si Si O Si Si Si O O O Si O O O Si O O O Si Si O O Si O O O Si O Si O O Si O O O O O Si O Si O Si Si O O Si Si Si O O O O O Si O O O O Si Si O O O O Hf Hf O Hf O O Hf O Hf O O Hf Hf O Hf O Hf O O O O O O Hf O O O O O Hf O Hf O O Hf Hf O O Hf O O O O O O O O O Hf O O O O Hf O O Hf Hf Hf O O Hf O Hf Hf O O O O O Hf O O O Ca O O Y Ca O O O Y Y Y Ca O O O Ca", "tags": "100001000111110101000100000111101001000111011101100111001001000100101010111212121111222121222211111122111121212122212122121122121111222222221122111111111111111111", "positions_angstrom": [[5.343, 4.198, 10.19], [2.27, 1.735, 8.421], [4.449, 5.534, 6.223], [8.019, 7.15, 5.231], [8.524, 3.012, 6.455], [8.856, 4.115, 11.17], [5.318, 6.712, 5.482], [0.569, 9.319, 8.671], [6.514, 10.289, 7.721], [3.106, 0.81, 9.533], [3.73, 4.611, 13.632], [5.846, 9.044, 9.816], [9.437, 1.984, 14.727], [2.357, 6.84, 12.524], [6.81, 8.898, 8.538], [0.183, 9.505, 15.21], [5.598, 1.404, 5.858], [8.348, 8.986, 9.138], [6.651, 0.181, 6.123], [6.735, 7.722, 7.428], [9.37, 0.597, 7.874], [6.685, 3.003, 16.829], [8.494, 4.187, 7.568], [1.124, 5.967, 8.346], [9.398, 8.479, 6.922], [2.342, 7.92, 7.2], [1.857, 1.486, 6.833], [9.961, 3.398, 10.153], [4.676, 1.034, 9.841], [3.263, 3.047, 13.691], [8.667, 5.733, 11.47], [7.057, 4.287, 8.268], [4.598, 5.116, 12.35], [2.818, 5.676, 6.129], [5.484, 4.293, 8.613], [0.336, 2.076, 13.926], [4.62, 2.615, 6.356], [8.17, 0.663, 5.686], [8.886, 5.684, 7.152], [5.699, 10.498, 10.641], [9.779, 6.337, 10.396], [9.009, 6.205, 12.969], [1.88, 10.378, 6.601], [1.312, 7.888, 13.204], [10.064, 1.997, 10.883], [0.821, 5.875, 9.965], [4.791, 5.529, 7.818], [3.88, 1.867, 14.751], [7.092, 0.761, 10.825], [1.972, 9.331, 7.834], [1.638, 6.504, 6.88], [7.042, 5.883, 11.293], [3.776, 7.603, 12.7], [8.391, 6.675, 14.441], [9.27, 1.555, 6.551], [6.573, 7.714, 5.809], [0.864, 4.257, 10.38], [0.367, 1.914, 6.274], [4.869, 4.063, 5.623], [6.592, 3.55, 12.592], [4.868, 2.918, 7.957], [9.285, 6.987, 6.269], [3.149, 9.836, 8.826], [4.683, 4.939, 14.887], [9.59, 3.572, 8.596], [6.321, 9.27, 5.336], [5.963, 4.66, 11.61], [9.541, 9.507, 8.178], [2.364, 0.766, 10.981], [3.066, 2.214, 6.036], [2.321, 5.4, 13.341], [0.346, 6.641, 5.878], [4.886, 4.694, 19.682], [8.22, 4.566, 19.646], [10.135, 5.351, 19.985], [3.13, 0.732, 22.232], [1.106, 2.808, 18.675], [8.38, 9.824, 21.753], [4.874, 9.871, 19.68], [6.629, 7.419, 23.767], [0.997, 7.81, 15.269], [6.699, 0.502, 20.123], [1.414, 0.389, 17.911], [6.809, 1.836, 18.405], [10.13, 5.98, 22.243], [3.126, 4.606, 23.717], [8.383, 3.315, 23.34], [6.414, 8.53, 19.54], [4.881, 8.567, 23.337], [6.638, 5.882, 20.137], [1.381, 7.096, 21.951], [4.879, 1.85, 21.946], [4.88, 7.098, 21.949], [3.128, 9.856, 23.7], [3.0, 7.459, 15.473], [8.381, 9.482, 19.52], [3.072, 0.547, 20.052], [9.864, 1.674, 16.271], [7.173, 5.673, 14.916], [1.57, 5.593, 17.892], [10.128, 7.418, 23.766], [3.13, 5.979, 22.243], [3.445, 3.377, 19.25], [10.102, 1.539, 18.283], [4.932, 0.844, 18.217], [1.251, 8.247, 17.508], [6.629, 5.982, 22.24], [6.658, 7.066, 18.129], [10.134, 2.165, 23.76], [8.725, 2.813, 18.871], [8.38, 8.57, 23.338], [3.211, 2.037, 16.256], [8.385, 4.574, 21.76], [1.384, 1.85, 21.941], [1.376, 9.821, 21.753], [3.164, 0.521, 14.188], [6.632, 9.862, 23.709], [3.326, 8.626, 19.206], [4.885, 9.822, 21.754], [10.135, 4.608, 23.718], [1.353, 9.381, 19.328], [3.13, 2.162, 23.767], [3.142, 5.788, 20.151], [5.036, 10.121, 12.05], [4.876, 4.572, 21.761], [4.879, 3.315, 23.342], [8.276, 8.301, 17.804], [6.63, 4.608, 23.711], [1.552, 4.594, 19.53], [3.002, 1.715, 18.304], [6.606, 3.676, 15.006], [6.404, 3.335, 19.666], [8.379, 7.099, 21.949], [10.132, 0.73, 22.234], [6.63, 2.168, 23.763], [1.38, 8.565, 23.338], [6.63, 0.733, 22.235], [3.132, 7.416, 23.769], [10.129, 9.86, 23.708], [8.381, 1.85, 21.947], [10.119, 0.416, 19.974], [8.266, 0.384, 17.99], [1.383, 3.314, 23.339], [1.38, 4.57, 21.758], [9.721, 6.78, 15.419], [5.448, 2.029, 14.658], [1.365, 0.75, 15.557], [1.905, 6.596, 10.941], [10.14, 8.408, 19.702], [3.084, 9.73, 12.475], [1.489, 2.517, 12.138], [7.522, 8.046, 14.393], [8.509, 3.29, 14.502], [5.513, 7.874, 16.703], [8.111, 1.922, 12.169], [3.228, 7.06, 17.601], [5.276, 7.214, 14.697], [10.036, 6.794, 18.009], [8.083, 5.615, 17.994], [5.009, 5.748, 18.046], [8.511, 0.803, 14.085], [8.46, 9.637, 15.728]]}, "structure_after_r2SCAN": {"cell_angstrom": [10.5, 10.5, 29.0], "elements": "O O Si O O O O O O Si Si O Si Si Si O O O Si O O O Si O O O Si Si O O Si O O O Si O Si O O Si O O O O O Si O Si O Si Si O O Si Si Si O O O O O Si O O O O Si Si O O O O Hf Hf O Hf O O Hf O Hf O O Hf Hf O Hf O Hf O O O O O O Hf O O O O O Hf O Hf O O Hf Hf O O Hf O O O O O O O O O Hf O O O O Hf O O Hf Hf Hf O O Hf O Hf Hf O O O O O Hf O O O Ca O O Y Ca O O O Y Y Y Ca O O O Ca", "tags": "100001000111110101000100000111101001000111011101100111001001000100101010111212121111222121222211111122111121212122212122121122121111222222221122111111111111111111", "positions_angstrom": [[5.277, 4.233, 10.177], [2.27, 1.735, 8.421], [4.449, 5.534, 6.223], [8.019, 7.15, 5.231], [8.524, 3.012, 6.455], [8.8, 4.224, 11.098], [5.318, 6.712, 5.482], [0.569, 9.319, 8.671], [6.514, 10.289, 7.721], [3.122, 0.817, 9.508], [3.68, 4.89, 13.538], [5.847, 9.038, 9.816], [9.399, 2.356, 14.593], [2.298, 7.053, 12.399], [6.81, 8.898, 8.538], [0.138, 9.834, 14.941], [5.598, 1.404, 5.858], [8.347, 8.987, 9.134], [6.651, 0.181, 6.123], [6.735, 7.722, 7.428], [9.37, 0.597, 7.874], [6.676, 3.304, 16.636], [8.494, 4.187, 7.568], [1.124, 5.967, 8.346], [9.398, 8.479, 6.922], [2.342, 7.92, 7.2], [1.857, 1.486, 6.833], [9.936, 3.471, 10.155], [4.686, 1.027, 9.827], [3.246, 3.322, 13.544], [8.608, 5.852, 11.336], [7.057, 4.287, 8.268], [4.578, 5.367, 12.264], [2.818, 5.676, 6.129], [5.484, 4.293, 8.613], [0.279, 2.381, 13.766], [4.62, 2.615, 6.356], [8.17, 0.663, 5.686], [8.886, 5.684, 7.152], [5.693, 10.489, 10.646], [9.729, 6.415, 10.26], [8.962, 6.401, 12.798], [1.88, 10.378, 6.601], [1.279, 8.16, 13.01], [10.026, 2.077, 10.88], [0.778, 5.944, 9.931], [4.791, 5.529, 7.818], [3.862, 2.152, 14.6], [7.085, 0.755, 10.795], [1.972, 9.331, 7.834], [1.638, 6.504, 6.88], [6.992, 6.014, 11.121], [3.735, 7.773, 12.515], [8.349, 6.966, 14.225], [9.27, 1.555, 6.551], [6.573, 7.714, 5.809], [0.826, 4.344, 10.398], [0.367, 1.914, 6.274], [4.869, 4.063, 5.623], [6.55, 3.746, 12.522], [4.868, 2.918, 7.957], [9.285, 6.987, 6.269], [3.149, 9.836, 8.826], [4.627, 5.237, 14.785], [9.59, 3.572, 8.596], [6.321, 9.27, 5.336], [5.91, 4.832, 11.534], [9.541, 9.507, 8.178], [2.351, 0.84, 10.932], [3.066, 2.214, 6.036], [2.263, 5.656, 13.272], [0.346, 6.641, 5.878], [4.85, 5.01, 19.415], [8.177, 4.866, 19.38], [10.098, 5.652, 19.712], [3.091, 1.013, 21.962], [1.08, 3.098, 18.493], [8.341, 10.105, 21.483], [4.837, 10.156, 19.413], [6.59, 7.7, 23.497], [0.948, 8.149, 15.098], [6.665, 0.78, 19.869], [1.37, 0.682, 17.684], [6.779, 2.12, 18.188], [10.091, 6.261, 21.973], [3.087, 4.887, 23.447], [8.344, 3.596, 23.07], [6.368, 8.825, 19.256], [4.842, 8.848, 23.067], [6.602, 6.195, 19.863], [1.342, 7.377, 21.681], [4.84, 2.131, 21.676], [4.842, 7.379, 21.679], [3.089, 10.137, 23.43], [2.975, 7.86, 15.209], [8.348, 9.765, 19.263], [3.037, 0.831, 19.808], [9.87, 2.059, 16.116], [7.106, 6.002, 14.715], [1.547, 5.887, 17.609], [10.09, 7.699, 23.496], [3.091, 6.26, 21.973], [3.417, 3.702, 18.97], [10.073, 1.852, 18.093], [4.896, 1.146, 17.984], [1.201, 8.548, 17.228], [6.59, 6.263, 21.97], [6.627, 7.357, 17.85], [10.095, 2.446, 23.49], [8.684, 3.08, 18.714], [8.341, 8.851, 23.068], [3.168, 2.357, 16.078], [8.346, 4.855, 21.49], [1.345, 2.131, 21.671], [1.337, 10.102, 21.483], [3.119, 0.825, 14.032], [6.593, 10.143, 23.439], [3.284, 8.928, 18.926], [4.846, 10.104, 21.484], [10.096, 4.889, 23.448], [1.318, 9.676, 19.089], [3.091, 2.443, 23.497], [3.108, 6.106, 19.876], [5.023, 10.138, 12.058], [4.837, 4.853, 21.491], [4.84, 3.596, 23.072], [8.256, 8.585, 17.555], [6.592, 4.89, 23.441], [1.526, 4.911, 19.262], [2.961, 2.015, 18.096], [6.568, 3.993, 14.834], [6.354, 3.646, 19.406], [8.34, 7.38, 21.679], [10.093, 1.012, 21.964], [6.591, 2.449, 23.493], [1.341, 8.846, 23.068], [6.591, 1.014, 21.965], [3.094, 7.697, 23.499], [10.09, 10.141, 23.438], [8.342, 2.13, 21.677], [10.082, 0.679, 19.743], [8.247, 0.673, 17.746], [1.344, 3.595, 23.069], [1.341, 4.851, 21.488], [9.666, 7.108, 15.206], [5.427, 2.298, 14.524], [1.31, 1.072, 15.375], [1.85, 6.721, 10.847], [10.114, 8.69, 19.438], [3.009, 9.884, 12.453], [1.523, 2.638, 12.031], [7.505, 8.345, 14.111], [8.495, 3.668, 14.379], [5.495, 8.193, 16.429], [8.028, 2.053, 12.07], [3.21, 7.361, 17.32], [5.28, 7.546, 14.417], [9.999, 7.072, 17.751], [8.043, 5.891, 17.719], [4.975, 6.054, 17.773], [8.44, 1.154, 14.031], [8.402, 9.907, 15.519]]}, "run_times": ["melt and quench of 2 cells with the learned potential PET-MAD, 64 runs (162 atoms): 2,284 to 5,014 s each on 4 vCPUs (AMD EPYC, Intel Xeon).", "r²SCAN relaxation, 128 runs (162 atoms): 101 to 951 s each on 16 vCPUs (AMD EPYC, Intel Xeon).", "HSE06 single point, 4 runs (162 atoms): 421 to 576 s each on 16 vCPUs (AMD EPYC)."]}